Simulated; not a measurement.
{"material": "amorphous Hf₅₆Al₄₄ oxide", "family": "amorphous high-κ oxides", "design": {"base": "Hf", "second": "Al", "second_percent": 44, "third": null, "third_percent": 0, "fourth": null, "fourth_percent": 0, "nitrogen": 0}, "nominal_atomic_percent": {"Al": 15.83, "Hf": 20.14, "O": 64.03}, "method": "The learned potential PET-MAD-S 1.6 cooled 6 melts of about 101 atoms (starting temperature 4000 to 4400 K) at 89 to 97 K/ps, with its pressure corrected to DFT's, to 45% of their starting temperature, and then to 300 K in a few ps. r²SCAN+rVV10 then relaxed each glass's atoms and volume at 0 K. Springs kept the hot anions from pairing. So fast a quench leaves more disorder than a real glass has, and the composition may really crystallise or unmix. VASP then calculated the cells in r²SCAN+rVV10 at one k-point, without spin. A cell counts as relaxed if no force is over 0.15 eV/Å. A learned potential proposes how the ions follow a strain or a field, and directions in which it slides are pinned. That can leave one cell's modulus a fifth too high. The moduli are Voigt's averages, an upper bound. Neighbours are counted within 1.32 times the cation's usual distance to its three nearest anions, and their means are over the cations. The mean bond length averages each kind of bond's median. The formation energy is from the elements' crystals and molecules, whose runs had their own cutoff and k-meshes, with no correction. The electrons' responses are plain r²SCAN's. The spectrum is of independent electrons on a finer mesh, with the empty bands raised by HSE06's shift. Tauc's line is fitted where α is 30,000 to 200,000 per cm, and no gap is given where it ends well below the cells' lowest transitions. The index is at 633 nm, from ε∞ in a finite field, with that spectrum's dispersion.", "check_against_measurements": {"summary": "Against measurements on dense films and bulk glasses of oxides and oxynitrides, this method's mean error, and its root-mean-square error in a change, were: density 1% low and 5% (45 cases); Young's modulus 18% low and 21% (29 cases); index 1% high and 3% (34 cases); dielectric constant κ 3% low and 37% (76 cases); Tauc gap 13% low and 23% (31 cases, and 1 with no value). Over amorphous materials of all sorts, they were 1% high and 2% for 50 bond lengths, and 1% high and 13% for 53 coordination numbers. No formation energy or thermal conductivity was compared.", "properties": {"density": {"bar": "met", "least_change_taken_as_resolved": "12%"}, "Young's modulus": {"bar": "missed, with an error in a change of 21% (23% among films), against a bar of 11% and 64% for predicting no change", "least_change_taken_as_resolved": "26%"}, "refractive index": {"bar": "missed, with an error in a change of 4.1% among films, against a bar of 3.5% and 19% for predicting no change", "least_change_taken_as_resolved": "7%"}, "dielectric constant κ": {"bar": "missed, with an error in a change of 37% (45% among films), against a bar of 15% and 90% for predicting no change", "least_change_taken_as_resolved": "57%"}, "Tauc gap": {"bar": "missed, with an error in a change of 23%, against a bar of 9% and 39% for predicting no change", "least_change_taken_as_resolved": "26%"}, "mean bond length": {"bar": "missed, with an error in a change of 2.7% among films, against a bar of 2% and 22% for predicting no change", "least_change_taken_as_resolved": "4%"}, "mean coordination number": {"bar": "missed, with an error in a change of 13% (15% among films), against a bar of 10% and 69% for predicting no change", "least_change_taken_as_resolved": "17%"}}}, "density_g_per_cm3": {"mean": 7.321, "standard_error": 0.069, "cells": 6}, "youngs_modulus_gpa": {"mean": 157.344, "standard_error": 7.506, "cells": 6}, "refractive_index": {"mean": 1.956, "standard_error": 0.009, "cells": 4}, "static_dielectric_constant": {"mean": 15.357, "standard_error": 0.536, "cells": 4}, "tauc_gap_ev": {"mean": 5.683, "standard_error": 0.062, "cells": 4}, "mean_coordination": {"mean": 5.688, "standard_error": 0.058, "cells": 6}, "mean_bond_length_angstrom": {"mean": 2.001, "standard_error": 0.004, "cells": 6}, "formation_energy_ev_per_atom": {"mean": -3.524, "standard_error": 0.005, "cells": 6}, "reuss_lower_bound_on_youngs_modulus_gpa": 142.612, "neighbours": {"Al": {"O": {"number": 4.656, "median_distance_angstrom": 1.813}}, "Hf": {"O": {"number": 6.5, "median_distance_angstrom": 2.107}}, "O": {"Al": {"number": 1.152, "median_distance_angstrom": 1.813}, "Hf": {"number": 2.044, "median_distance_angstrom": 2.107}}}, "spectrum": {"note": "Near and below the gap it includes the defect states that so fast a quench leaves.", "photon_energy_ev": [4.7, 5.2, 5.7, 6.2, 6.7, 7.2, 7.7, 8.2, 8.7], "epsilon_2": [0.0, 0.0, 0.042, 0.306, 1.059, 2.12, 3.186, 3.771, 4.136]}, "notes_on_the_results": {"remarks": ["HSE06's highest filled and lowest empty levels at Γ, which may be a defect's, lie 5.41, 5.35, 5.43, 5.70 eV apart in the cells. It puts the six levels on each side of the gap 1.13 eV further apart, on average, than r²SCAN does.", "Tauc's line is fitted to the cells' mean r²SCAN spectrum of independent electrons, raised by that much, where α is 30,000 to 200,000 cm⁻¹. α first reaches 10,000 cm⁻¹ at 5.80 eV and 100,000 cm⁻¹ at 6.55 eV.", "The cells' own indices are 1.980, 1.946, 1.942, 1.958, and those cells' mean density is 7.341 g/cm³."]}, "run_times": ["melt and quench on the learned potential PET-MAD-S 1.6, 6 runs (100 to 103 atoms): 4,019 to 4,903 s each on 4 vCPUs (Intel Xeon).", "r²SCAN+rVV10 relaxation in VASP, 6 runs (100 to 103 atoms): 232 to 485 s each on 16 vCPUs (AMD EPYC, Intel Xeon).", "r²SCAN response to a field in VASP, 4 runs (100 to 103 atoms): 766 to 1,653 s each on 16 vCPUs (AMD EPYC, Intel Xeon).", "r²SCAN+rVV10 force constants in VASP, 4 runs (100 to 103 atoms): 515 to 827 s each on 16 vCPUs (AMD EPYC, Intel Xeon).", "r²SCAN+rVV10 elastic constants in VASP, 6 runs (100 to 103 atoms): 650 to 1,843 s each on 16 vCPUs (AMD EPYC, Intel Xeon).", "HSE06 levels in VASP, 4 runs (100 to 103 atoms): 132 to 432 s each on 16 vCPUs (AMD EPYC, Intel Xeon).", "r²SCAN optical spectrum in VASP, 4 runs (100 to 103 atoms): 606 to 809 s each on 16 vCPUs (AMD EPYC)."]}